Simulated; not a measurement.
{"film": "amorphous SiOCN with 11% H", "guest": "Ge", "method": "Plane-wave PAW DFT in our DFT code, at Γ, in fixed periodic cells with one added atom of the guest. Many starts were proposed by a learned potential, and r²SCAN found every structure here, with a cutoff of 330 eV, coarse grids and a held total spin. Energies are single points at those structures, with a free spin and the program's search for lower electronic states, in r²SCAN, r²SCAN+rVV10 and PBEsol at 570 eV, and in HSE06 and DD-PBE0 at 510 eV. (The cutoffs are smooth, and the program's warnings quote their upper ends, 10% higher.) Another method may prefer another site, spin or path than r²SCAN's. DD-PBE0 is PBE0 with 1/ε∞ of exact exchange, here 0.36. A full shell with a wide gap was tested for a magnetic state only in r²SCAN. There is no spin–orbit coupling, and no thermal or zero-point term. A cell's highest filled and lowest empty Kohn–Sham levels are given where they lie at the guest, shifted for its images, which can put them outside the gap.", "cells": "The film is modelled by 5 periodic cells, with no surface, which were chosen from 12 for a low energy and a wide gap. Each was built from chosen groups, with no dangling bond, by Wooten, Winer and Weaire's bond switching on our own rough springs, at a chosen 2.25 g/cm³, so its chemistry is assumed, and a deposited film has more defects. The learned potential PET-MAD-S 1.6 then relaxed each, with or without a brief anneal, and kept whichever of 40 or more local disturbances lowered it, and r²SCAN+rVV10 relaxed it to zero stress. This record uses 3 of them.", "check_against_measurements": "We found no measured energy of solution or charge level to check these against. Ten ions' bonds in silica, two silicate glasses and As₂Se₃ were a mean of 3.7% from those in X-ray absorption, and mostly too long, which missed our mark of 3%. The measured ions have compensating charges nearby, which these lack, and six are in a glass of another composition.", "known_errors": "Cells scatter by a median 0.14 eV, and in 10 trials another seed's first search moved the stablest energy by a mean of 0.15 eV (each about 6% of a typical one), and at worst by 0.65 eV. In cells four times as large, 9 energies at charge +1 moved by a mean of 0.02 eV (about 1%), 16 at +2 by 0.10 eV (2%), and 10 at higher charges by 0.25 eV (5%), and at worst by 0.53 eV. About a tenth of charged sites have a potential that is centred away from the guest, and can be further off. VASP's r²SCAN, at the same structures, differed from 21 energies of solution by a mean of 0.04 eV (1.5%). A search twice as hard found a site over 0.1 eV lower for 16 of 81 charges, and ended that much higher for 3. Real films have rarer and deeper sites, and other defects, than a few small cells do, and their density may differ.", "film_alone": {"atoms_in_a_cell": {"Si": 40, "O": 40, "N": 18, "C": 10, "H": 14}, "density_g_per_cm3": 2.35, "r²SCAN_permittivity_at_Γ_as_a_median_of_three_cells": {"static": 4.79, "optical": 2.75}, "gap_at_Γ_eV": {"r²SCAN": 4.75, "r²SCAN+rVV10": 4.66, "PBEsol": 4.15, "HSE06": 5.63, "DD-PBE0": 7.36}}, "definitions": "An energy of solution is that of moving one atom from its own crystal (diamond-type Ge, relaxed in each semilocal method on a dense mesh), or from the vacuum, to the lowest site found in a cell. Any electrons go to or from the middle of that method's gap. A real contact sets another Fermi level, and each eV higher adds the charge × 1 eV, so a negative energy needn't mean that the metal dissolves. A charge is the whole cell's, and needn't be the guest's oxidation state. Its images are corrected by Kumagai and Oba's scheme. Charges from 0 to +3 were tried. A learned potential relaxed over 100 starts in a cell, in its voids and its bonds, and at each charge r²SCAN relaxed the lowest few and some others. The guest replaces no atom, so a slow reaction with the film could end lower. A charge has values only if r²SCAN leaves no loose electron, hole or spin in the film in at least half of the cells, though the film's own bonds may take up or give a pair of electrons. A level under 0 or over the gap lies in a band. Two of the film's atoms count as bonded up to 0.33 Å over their covalent radii's sum, unless both are Si, Ge, B or P and they share two or more N, O or C neighbours. A bond is listed as broken or made only if their distance also changes by over 0.5 Å, and a metal's contacts with metals, Si or Ge aren't listed.", "stablest_charge_at_mid-gap": {"r²SCAN": "0", "r²SCAN+rVV10": "0", "PBEsol": "0", "HSE06": "0", "DD-PBE0": "0"}, "its_mean_energy_of_solution_eV": {"from_its_crystal": {"r²SCAN": 1.48, "r²SCAN+rVV10": 1.36, "PBEsol": 1.48}, "from_the_free_atom": {"r²SCAN": -2.4, "r²SCAN+rVV10": -2.7, "PBEsol": -2.67, "HSE06": -2.13, "DD-PBE0": -2.16}}, "references'_moments_μB": {"the_free_atom": 2.0}, "mean_charge_levels_over_the_valence_edge_eV": {"r²SCAN": {"+2/0": 1.17}, "r²SCAN+rVV10": {"+2/0": 1.18}, "PBEsol": {"+2/0": 1.11}, "HSE06": {"+2/0": 1.87}, "DD-PBE0": {"+2/0": 2.81}}, "methods_agree_on": {"the_stablest_charge": true, "the_sign_from_its_crystal": true, "the_sign_from_the_free_atom": true}, "by_charge": {"0": {"mean_from_its_crystal_eV": {"r²SCAN": 1.48, "r²SCAN+rVV10": 1.36, "PBEsol": 1.48}, "mean_from_the_free_atom_eV": {"r²SCAN": -2.4, "r²SCAN+rVV10": -2.7, "PBEsol": -2.67, "HSE06": -2.13, "DD-PBE0": -2.16}, "r²SCAN_lowest_sites": {"cell 1": {"from_its_crystal_eV": 1.73, "film's_bonds_changed": {"broken": {"N–H": 1}}, "neighbours_Å": "H 1.58, N 1.92", "guest's_Bader_charge_e": 1.0, "cell's_moment_μB": 0, "highest_filled_level": {"over_the_film's_valence_edge_eV": 0.49, "share_on_the_guest": 0.46}, "lowest_empty_level": {"over_the_film's_valence_edge_eV": 4.22, "share_on_the_guest": 0.53}, "atoms_within_3.6_Å_of_the_guest_xyz": "H -0.54 0.65 -1.33; N 0.29 1.70 0.86; O -2.35 0.22 0.82; H -0.07 -0.53 2.71; H 1.09 -2.27 1.60; Si -0.60 2.95 0.11; Si 0.74 1.63 2.56; H 2.09 2.27 -0.88; O -2.15 2.45 -0.22; N -0.03 0.25 3.35; O -2.34 -2.26 1.01; O 2.75 -1.97 -0.45; Si -3.31 -1.04 0.53; Si -2.97 1.75 0.98"}, "cell 2": {"from_its_crystal_eV": 1.88, "film's_bonds_changed": {"broken": {"N–H": 1}}, "neighbours_Å": "H 1.59, N 1.96, N 2.49", "guest's_Bader_charge_e": 0.98, "cell's_moment_μB": 0, "highest_filled_level": {"over_the_film's_valence_edge_eV": 0.45, "share_on_the_guest": 0.42}, "lowest_empty_level": {"over_the_film's_valence_edge_eV": 4.24, "share_on_the_guest": 0.46}, "atoms_within_3.6_Å_of_the_guest_xyz": "H 1.48 -0.58 0.15; N -0.83 -1.78 -0.07; N 0.77 0.73 2.25; H 1.09 1.71 -1.47; H 1.59 1.21 1.89; H 2.10 -1.18 -1.79; O 0.26 -1.95 2.27; Si -1.82 -2.01 -1.43; Si -0.19 -2.91 1.06; N 1.95 1.47 -1.96; N -1.11 -1.19 -2.83; Si 1.18 -0.85 2.93"}, "cell 3": {"from_its_crystal_eV": 0.83, "film's_bonds_changed": {"broken": {"Si–C": 1}}, "neighbours_Å": "C 1.98, Si 2.44", "guest's_Bader_charge_e": 0.59, "cell's_moment_μB": 0, "highest_filled_level": {"over_the_film's_valence_edge_eV": 1.29, "share_on_the_guest": 0.47}, "lowest_empty_level": {"over_the_film's_valence_edge_eV": 3.5, "share_on_the_guest": 0.55}, "atoms_within_3.6_Å_of_the_guest_xyz": "C 0.79 0.47 1.75; Si 2.05 0.05 -1.32; H 0.45 -0.34 2.40; O -1.34 2.08 0.00; H 1.88 0.42 1.71; Si -2.56 1.23 -0.74; O -3.15 0.23 0.39; O 1.85 -1.28 -2.27; Si 0.41 2.02 2.68; O 3.39 -0.04 -0.34; N -2.70 0.44 -2.22"}}}, "+1": {"mean_from_its_crystal_eV": {"r²SCAN": 2.79, "r²SCAN+rVV10": 2.61, "PBEsol": 2.67}, "mean_from_the_free_atom_eV": {"r²SCAN": -1.08, "r²SCAN+rVV10": -1.45, "PBEsol": -1.48, "HSE06": -1.06, "DD-PBE0": -1.21}, "r²SCAN_lowest_sites": {"cell 1": {"from_its_crystal_eV": 3.41, "charge_correction_in_that_eV": 0.32, "film's_bonds_changed": "none", "neighbours_Å": "O 2.22, O 2.31, N 2.36", "guest's_Bader_charge_e": 0.73, "cell's_moment_μB": 1.0, "guest's_Hirshfeld_moment_μB": 0.7, "highest_filled_level": {"over_the_film's_valence_edge_eV": 1.58, "share_on_the_guest": 0.69}, "lowest_empty_level": {"over_the_film's_valence_edge_eV": 3.43, "share_on_the_guest": 0.63}, "atoms_within_3.6_Å_of_the_guest_xyz": "O 0.36 -1.43 -1.66; O 0.95 1.00 1.86; N 2.32 0.35 -0.24; Si 2.52 0.88 1.45; O -1.46 1.98 1.86; Si -0.84 -1.12 -2.75; O 0.79 -3.13 0.19; Si 2.34 1.90 -1.18; N -2.36 -1.23 -1.88; Si -0.02 2.13 2.54; Si 1.27 -2.79 -1.31; O -0.44 -2.31 2.49; O 1.54 3.12 -0.42; N -0.62 0.43 -3.44; O 1.71 1.64 -2.62"}, "cell 2": {"from_its_crystal_eV": 3.14, "charge_correction_in_that_eV": 0.3, "film's_bonds_changed": "none", "neighbours_Å": "N 2.10, O 2.21", "guest's_Bader_charge_e": 0.69, "cell's_moment_μB": 1.0, "guest's_Hirshfeld_moment_μB": 0.74, "highest_filled_level": {"over_the_film's_valence_edge_eV": 0.94, "share_on_the_guest": 0.69}, "lowest_empty_level": {"over_the_film's_valence_edge_eV": 2.86, "share_on_the_guest": 0.62}, "atoms_within_3.6_Å_of_the_guest_xyz": "N 1.02 0.52 1.76; O -1.44 -0.15 1.66; H 1.07 1.54 1.79; H 1.99 -0.44 -1.79; Si -0.29 -0.08 2.83; H 0.74 0.17 -2.85; O 1.98 2.30 -0.31; C 1.77 0.31 -2.55; H -2.17 -2.11 -1.08; Si 1.83 2.05 -1.91; O -0.81 -2.96 1.56; O 2.54 -1.63 1.75; Si 2.55 -0.17 2.39; Si -3.05 0.29 1.77; O 0.41 2.71 -2.31; H -2.14 -0.11 -2.88; H -2.68 2.32 0.59"}, "cell 3": {"from_its_crystal_eV": 1.83, "charge_correction_in_that_eV": 0.33, "film's_bonds_changed": {"broken": {"Si–C": 1}}, "neighbours_Å": "C 1.93, O 2.06, Si 2.38", "guest's_Bader_charge_e": 0.67, "cell's_moment_μB": 1.0, "guest's_Hirshfeld_moment_μB": 0.6, "highest_filled_level": {"over_the_film's_valence_edge_eV": 0.44, "share_on_the_guest": 0.53}, "lowest_empty_level": {"over_the_film's_valence_edge_eV": 2.19, "share_on_the_guest": 0.53}, "atoms_within_3.6_Å_of_the_guest_xyz": "C 0.66 -0.89 -1.58; O -1.25 1.37 -0.88; Si 0.48 1.63 1.66; H 0.65 -1.95 -1.31; H -0.13 -0.79 -2.34; O -0.97 2.36 1.52; O -2.97 -0.44 -0.59; Si -2.53 0.63 -1.71; Si -1.97 2.56 0.25; O -1.61 -2.24 1.71; O 0.73 0.87 3.06; O -1.92 0.16 2.66; O 1.38 2.87 1.14; Si 2.28 -0.63 -2.43"}}}, "+2": {"mean_from_its_crystal_eV": {"r²SCAN": 3.9, "r²SCAN+rVV10": 3.66, "PBEsol": 3.41}, "mean_from_the_free_atom_eV": {"r²SCAN": 0.02, "r²SCAN+rVV10": -0.4, "PBEsol": -0.74, "HSE06": -0.23, "DD-PBE0": -0.41}, "r²SCAN_lowest_sites": {"cell 1": {"from_its_crystal_eV": 4.68, "charge_correction_in_that_eV": 1.29, "film's_bonds_changed": "none", "neighbours_Å": "O 2.10, O 2.16, N 2.38", "guest's_Bader_charge_e": 1.39, "cell's_moment_μB": 0, "lowest_empty_level": {"over_the_film's_valence_edge_eV": 1.64, "share_on_the_guest": 0.62}, "atoms_within_3.6_Å_of_the_guest_xyz": "O -0.28 -0.05 2.08; O 1.42 -1.34 0.92; N -0.01 -2.16 -1.00; H -0.78 -2.51 -0.43; O -2.60 -0.39 -0.66; O 0.49 2.80 0.40; Si 0.97 -1.18 2.54; Si 1.58 -2.55 -0.28; O 2.89 1.77 0.27; N -0.38 -0.35 -3.36; Si -0.47 -2.01 -2.73; Si -3.35 -1.15 0.62"}, "cell 2": {"from_its_crystal_eV": 4.08, "charge_correction_in_that_eV": 1.24, "film's_bonds_changed": "none", "neighbours_Å": "N 2.13, N 2.19, O 2.23, O 2.32", "guest's_Bader_charge_e": 1.28, "cell's_moment_μB": 0, "lowest_empty_level": {"over_the_film's_valence_edge_eV": 2.55, "share_on_the_guest": 0.46}, "atoms_within_3.6_Å_of_the_guest_xyz": "N 0.66 -1.88 -0.76; N 0.81 -0.22 2.02; O -1.14 -1.57 1.11; O 2.00 0.89 -0.77; H 0.55 -1.77 -1.77; Si -0.69 -2.76 0.03; O 0.16 1.89 -2.26; Si -0.52 -1.27 2.62; Si 0.76 1.48 2.54; Si 1.62 1.23 -2.34; O -0.78 2.00 2.46; O -2.28 1.99 -1.25; N 1.75 2.41 1.46; Si 2.89 1.56 0.45; O 1.57 -0.26 -2.99; Si 2.45 -0.99 2.16; O -1.83 -2.75 -1.08; Si 2.19 -2.70 -0.30; N 2.04 -2.51 1.41"}, "cell 3": {"from_its_crystal_eV": 2.93, "charge_correction_in_that_eV": 0.87, "film's_bonds_changed": {"broken": {"Si–O": 1, "Si–C": 1}, "made": {"Si–O": 2}}, "neighbours_Å": "O 1.88, C 1.98, O 2.25", "guest's_Bader_charge_e": 1.15, "cell's_moment_μB": 0, "highest_filled_level": {"over_the_film's_valence_edge_eV": -0.13, "share_on_the_guest": 0.48}, "atoms_within_3.6_Å_of_the_guest_xyz": "O -0.53 -0.90 1.56; C -0.16 -1.65 -1.09; O -2.15 0.52 -0.42; H -0.35 -2.50 -0.43; H -0.95 -1.59 -1.85; Si -1.24 -0.02 2.64; Si 1.41 -1.69 -1.97; O -1.79 1.38 2.03; O 2.65 -1.69 -0.90; N 1.70 -0.20 -2.81; Si -2.81 1.59 0.73; O 2.51 2.03 -1.23; Si -3.35 -0.34 -1.22"}}}}, "charges_with_no_value": {"+3": "In r²SCAN a hole lies in the film, or in a new bond between its anions, in most or all of the cells."}, "doubts": ["Some of these results are doubtful; see the notes after them."], "notes_on_the_results": {"doubts": ["No lower charge than the stablest was tried."]}, "run_times": ["the guest's starting places, by geometry alone, 3 runs: 20 s each on 4 vCPUs (Intel Xeon).", "relaxations with a learned potential, and not DFT, 24 runs (123 atoms): 5 to 25 s each on one shared H100.", "relaxations at each charge, in r²SCAN at the searches' cutoff, in our DFT code, 3 runs (123 atoms): 5,766 to 7,160 s each on 8 vCPUs (Intel Xeon).", "single points in r²SCAN, then r²SCAN+rVV10, then PBEsol, with the search for lower states, in our DFT code, 12 runs (122 to 123 atoms): 45 to 236 s each on 8 vCPUs (AMD EPYC, AMD EPYC 9755, Intel Xeon).", "single points in HSE06, then DD-PBE0, with the search for lower states, in our DFT code, 3 runs (122 atoms): 16 to 19 s each on one H200.", "single points in HSE06, then DD-PBE0, with the search for lower states, in our DFT code, 9 runs (123 atoms): 15 to 34 s each on one H100.", "relaxations of the film with the guest taken out, in r²SCAN at the searches' cutoff, in our DFT code, 3 runs (122 atoms): 142 to 340 s each on 4 vCPUs (AMD EPYC 9755).", "single points in r²SCAN, with the search for lower states, in our DFT code (122 atoms): 49 s on 8 vCPUs (AMD EPYC 9755).", "the free atom in r²SCAN, in our DFT code (1 atoms): 193 s on 8 vCPUs (AMD EPYC).", "the free atom in r²SCAN+rVV10, in our DFT code (1 atoms): 156 s on 8 vCPUs (AMD EPYC).", "the free atom in PBEsol, in our DFT code (1 atoms): 48 s on 8 vCPUs (AMD EPYC).", "the free atom in HSE06, in our DFT code (1 atoms): 116 s on 8 vCPUs (AMD EPYC).", "the free atom in DD-PBE0, in our DFT code (1 atoms): 118 s on 8 vCPUs (AMD EPYC).", "the guest's own crystal, relaxed in r²SCAN, in our DFT code (2 atoms): 9 s on 8 vCPUs (AMD EPYC).", "the guest's own crystal, relaxed in r²SCAN+rVV10, in our DFT code (2 atoms): 16 s on 8 vCPUs (AMD EPYC).", "the guest's own crystal, relaxed in PBEsol, in our DFT code (2 atoms): 8 s on 8 vCPUs (AMD EPYC)."]}